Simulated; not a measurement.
{"formula": "Y5Si3", "space_group": "P6_3/mcm", "property": "the formation energy and the cohesive energy", "method": {"name": "the RPA on formation and cohesion, starting from the crystal as relaxed in r²SCAN", "program": "VASP 6.6.1", "as_run": ["VASP calculated the energy by the RPA, with exact exchange, on r²SCAN's orbitals, for the structure that r²SCAN relaxed, and moved no atom."], "by_quantity": ["formation energy, cohesive energy: RPA"], "in_general": "Exact exchange plus correlation in the random-phase approximation (RPA), on r²SCAN's orbitals, for the relaxed crystal, its elements and most free atoms, without vibrations. It takes metals and magnets. In our tests it missed 41 measured formation enthalpies by 0.05 eV per atom on average, and r²SCAN by 0.07. Twelve light insulators' cohesive energies were 0.1 to 0.4 eV per atom below the measurements in Goldzak et al. (2022). VASP gives the exchange and correlation energies. In a second check, our DFT code repeats them for the crystal and most elements, but no free atom. Our own scripts combine and extrapolate runs with several cutoffs, k-meshes, boxes and frozen cores.", "caveats": ["The error is judged from the changes with the k-mesh and from tests against a second program. The cohesive energy's error also has an allowance for the free atoms, which is largest, and partly a guess, for an open d shell. Both errors leave out the RPA's own error.", "The RPA's orbitals, r²SCAN's and not PBEsol's, were chosen here partly because they matched measured energies and volumes slightly better, in tests that may have included this crystal."]}, "notes": ["VASP calculated the energy by the RPA, with exact exchange, on r²SCAN's orbitals, for the structure that r²SCAN relaxed, and moved no atom.", "The exact exchange has a correction for the frozen outer core of Si, from separate runs with and without those shells in the valence.", "The error is judged from the changes with the k-mesh and from tests against a second program. The cohesive energy's error also has an allowance for the free atoms, which is largest, and partly a guess, for an open d shell. Both errors leave out the RPA's own error. Between two forms of one formula the elements cancel, which usually leaves an error of 0.01 to 0.025 eV per atom. The calculations went as far as 27 k-points for Y₅Si₃, with reduced cutoffs on the finest mesh."], "structure": {"cell": {"a": 8.455, "c": 6.399}, "sites": [["Y", "4d", "1/3", "2/3", 0], ["Y", "6g", 0.2436, 0, 0.25], ["Si", "6g", 0.6062, 0, 0.25]], "relaxed_in": "r²SCAN", "starting_structure": "a calculated one from the Materials Project"}, "values": {"formation_energy_by_the_RPA_in_eV_per_atom": -0.8, "cohesive_energy_by_the_RPA_in_eV_per_atom": 5.14}, "notes_on_the_results": {"notes": ["Formation energy by the RPA: −0.80 ± 0.03 eV per atom, from hcp Y (space group P6_3/mmc) and Si (space group Fd-3m), whose energies were found beforehand. Solid Y and Si are as r²SCAN+rVV10 relaxed them.", "r²SCAN itself gives a formation energy of −0.784 eV per atom. From the RPA's forms of the elements, without the false moments that it gives metallic Y, it would give about −0.81.", "Cohesive energy by the RPA: 5.14 ± 0.17 eV per atom, from free atoms, without zero-point motion. For comparison, it gives 4.3 ± 0.3 for hcp Y and 4.46 for Si, in eV per atom.", "r²SCAN itself gives a cohesive energy of 5.11 eV per atom. On the same structure as the RPA, exact exchange alone gives 2.9 eV per atom."], "on_the_method": {"uncertainty_of_the_calculation": {"formation energy": "0.03 eV per atom", "cohesive energy": "0.17 eV per atom"}}}, "run_times": {"this_calculation": ["Choice of k-meshes: 1 s on 4 vCPUs (AMD EPYC).", "VASP, r²SCAN ground state (16 atoms, 12×12×12 k-mesh): 30 min on 16 vCPUs (AMD EPYC).", "VASP, RPA@r²SCAN total energy with its ground state (16 atoms, 2×2×2 k-mesh, 460 eV cutoff, all bands, 307 eV response cutoff): 18 h on 32 vCPUs (Intel Xeon).", "VASP, EXX@r²SCAN energy with its ground state, 2 runs (16 atoms, 2×2×2 k-mesh): 4.6 to 5.9 min each on 16 vCPUs (Intel Xeon).", "VASP, RPA@r²SCAN total energy at reduced cutoffs with its ground state, 3 runs (16 atoms, 380 eV cutoff, bands to 164 eV, 112 eV response cutoff): from 15 min (2×2×2 k-mesh) to 81 min (3×3×3 k-mesh) on 32 vCPUs (AMD EPYC), summing to 1.9 h.", "Together these used 643 vCPU-hours."]}}